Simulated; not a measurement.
{"formula": "K2MoF5", "space_group": "C2/c", "property": "effective masses", "method": {"name": "r²SCAN+U without spin–orbit coupling or phonons, as the bare bands' conductivity masses, averaged over each edge's carriers at 300 K", "program": "The DFT code and BoltzTraP2 26.3.1"}, "notes": ["A carrier's mass is the harmonic mean over directions.", "The distance to the next band is the least at one k-point, among the states within 0.1 eV of the edge.", "The moments are held in their order, which a real crystal may have lost at 300 K. Another order, even of nearly the same energy, can halve or double a heavy mass.", "Values are capped at 50 mₑ. A heavier mass is only rough, and the interpolation's noise can make it far too light.", "These masses can depend strongly on the U, and with the same U two codes differed by a quarter in one of our tests. Real carriers in such a crystal may hop as small polarons, which are left out.", "Coordinates of k are in the reciprocal axes of the conventional cell.", "The remaining notes are on the crystal's structure and ground state.", "The gap in r²SCAN+U may be too narrow, but a U on Mo or W can also open a gap in a crystal that is really a metal.", "r²SCAN+U can choose the wrong magnetic order, or give one to a crystal that really has none."], "caution": "Some of these results are doubtful; see the notes after them.", "values": {"electron_mass_mₑ": 1.0, "electron_masses_by_direction_mₑ": {"along c": 0.48, "along b": 2.3, "normal to the bc plane": 3.0}, "electron_density_of_states_mass_mₑ": 1.2, "effective_density_of_conduction_states_at_300_K_per_cm3": 3.4e+19, "conduction_bottom_at": "Γ", "distance_to_the_next_conduction_band_of_its_spin_eV": 0.13, "hole_mass_mₑ": "over 50", "hole_masses_by_direction_mₑ": {"along b": 19, "along a": "over 50", "normal to the ab plane": "over 50"}, "hole_density_of_states_mass_mₑ": 23, "effective_density_of_valence_states_at_300_K_per_cm3": 2.8e+21, "valence_top_at": "zone-boundary point k = (0.5, 0.5, −0.5)", "distance_to_the_next_valence_band_of_its_spin_eV": 0.27}, "structure": {"cell": {"a": 12.22, "b": 6.037, "c": 8.068, "beta": 109.14}, "sites": [["K", "8f", 0.1724, 0.4723, 0.3365], ["Mo", "4a", 0, 0, 0], ["F", "4e", 0, 0.1, 0.25], ["F", "8f", 0.1269, 0.2369, 0.5891], ["F", "8f", 0.1317, 0.2253, 0.0403]], "relaxed_in": "r²SCAN+U (U = 2.7 eV on Mo)", "starting_structure": "a calculated one from the Alexandria database"}, "ground_state": {"method": "r²SCAN+U", "program": "dft", "energy_above_hull_meV_per_atom": 0, "magnetic_order": "antiferromagnetic"}, "notes_on_the_results": {"notes": ["Holes, whose edge lies at the zone-boundary point k = (0.5, 0.5, −0.5): 18.8 mₑ along b, 2100 along a and 4400 normal to the ab plane, with a harmonic mean of 56. Their density-of-states mass, with all bands and valleys, is 23.4 mₑ. At the edge's own wavevector, the next band of its spin lies 0.32 eV lower. Among the states within 0.1 eV of the edge, that vertical distance falls to about 0.27 eV.", "HSE06 puts the conduction bottom at zone-boundary point k = (1, 0, 0), so the electrons' masses may differ from these.", "The remaining notes are on the crystal's structure and ground state.", "In rougher runs, whose k-points may differ, another magnetic order lies only 2.5 meV per Mo above the one that is given, and has a gap in r²SCAN+U that is about 0.3 eV narrower."], "on_the_method": {"known_error": "We have no test on magnets or on bands as narrow as its holes', whose masses depend strongly on the functional and the U, and whose real carriers often hop as small polarons."}}, "run_times": {"this_property": ["r²SCAN+U single point with band energies, 5 runs (16 atoms, 144 k-points, spin-polarised): from 39 s (bands at 320 k-points) to 1.9 min (bands at 265 k-points) on 16 vCPUs, summing to 6.0 min.", "BoltzTraP2, band interpolation and Boltzmann transport (16 atoms, 10 bands, 630 irreducible k-points): 12 s on 4 vCPUs (AMD EPYC).", "Together these used 97 vCPU-minutes."]}}